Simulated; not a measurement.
{"formula": "In3GaO6", "space_group": "Cmc2_1", "property": "vacancy", "of": {"defect": "O vacancy", "charge": 0}, "method": {"name": "r²SCAN supercell, relaxed in a fixed cell", "program": "dft", "known_error": "In 25 pure metals the vacancy's energy was 0.3 eV from the measured one on average and up to 1.1 eV off, and O's in twelve oxides 0.8 eV and up to 1.9; no alloy or metallic compound was checked, and of magnetic compounds only two oxides, whose O vacancies were 0.3 and 0.9 eV too high."}, "notes": ["Only the neutral defect was calculated, though in a crystal with a gap a charged one may cost less.", "An element's sites are numbered in the order in which the structure lists them.", "The remaining notes are on the crystal's structure and ground state.", "The gap of an oxide of Zn, Cd, In or tetravalent Sn in r²SCAN is often half the real one."], "caution": "The crystal's structure or ground state is in some doubt; see the notes after the results.", "values": {"formation_energy_with_its_atom_put_in_its_element_eV": null, "element_as": null, "change_of_net_moment_muB": null}, "structure": {"cell": {"a": 8.538, "b": 10.866, "c": 5.226}, "sites": [["In", "4a", 0, 0.1008, 0], ["In", "8b", 0.1937, 0.3929, 0.0565], ["Ga", "4a", 0, 0.3061, 0.5945], ["O", "4a", 0, 0.2938, 0.2469], ["O", "4a", 0, 0.4512, 0.7831], ["O", "8b", 0.1588, 0.2278, 0.7785], ["O", "8b", 0.1634, 0.0256, 0.2713]], "relaxed_in": "r²SCAN", "starting_structure": "a calculated one from the Alexandria database"}, "ground_state": {"method": "r²SCAN", "program": "dft", "energy_above_hull_meV_per_atom": 83, "magnetic_order": "none"}, "notes_on_the_results": {"notes": ["Its energy isn't settled. Of the 37 atoms over 5.0 Å away, it moves 5 by more than the 0.5 Å that is allowed. The largest such move is O's 0.56 Å, so the supercell may be too small for it, or the crystal unstable. The crystal itself has a lower form, into which the defect lets it relax. With the atom put back, the supercell of 80 atoms relaxes to 14 meV per atom under the crystal, or 1.08 eV in all. There O has moved furthest, by 0.42 Å, and to within 0.1 Å the space group is Pna2_1. In a supercell of 80 atoms that repeats every 10.0 Å, the calculation gave 3.75 eV for the vacancy on O4, against O₂ molecules. That is after 0.04 eV was taken off, by an estimate, for electrons or holes that crowd the bands. The vacancy is set against the supercell relaxed without it, which lies 1.08 eV under the undistorted crystal. A lone vacancy's energy in this crystal may be very different, so nothing here counts as a value. A learned potential (PET-OMat) finds the crystal itself ready to distort, as DFT does, so DFT started from the undistorted crystal. Other minima weren't looked for, and one may be lower.", "The remaining notes are on the crystal's structure and ground state.", "Another structure of this formula, one from Alexandria in space group R-3, lies 64 meV per atom below the crystal."]}, "run_times": {"this_property": ["The learned potential PET-OMat, relaxations of a supercell with a vacancy (79 atoms, 4 defect positions): 77 s on 16 vCPUs (AMD EPYC).", "r²SCAN relaxation in a fixed cell, 5 runs (8 k-points): from 17 s (79 atoms, 7 steps) to 83 s (79 atoms, 9 steps) on 16 vCPUs, summing to 4.5 min.", "r²SCAN single point, 10 runs: from 21 s (79 atoms, 8 k-points, spin-polarised) to 83 s (79 atoms, 16 k-points) on 16 vCPUs, summing to 8.0 min.", "r²SCAN single point, 2 runs (20 atoms): 12 s (32 k-points) and 18 s (64 k-points) on 4 vCPUs (Intel Xeon).", "Together these used 3.7 vCPU-hours.", "Its runs, timed or not, include those on the perfect crystal, but not any shared ones behind its element's energy."]}}